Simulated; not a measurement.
{"formula": "Cu2NiGaS4", "space_group": "I-42m", "property": "relaxed structure and formation energy", "method": {"name": "r²SCAN", "program": "dft", "known_error": "On magnetic metals in our tests, it missed measured formation enthalpies by 0.08 eV per atom and volumes by 2% on average. Its competing phases and elements may have used any of our builds. Put on one zero, their energies agreed within 0.13 meV per atom in nine of ten, but about one magnetic run in fifty ended in another state."}, "notes": ["A learned potential took the relaxation's first steps, and DFT finished it. No distortion of lower symmetry was looked for, except any that an order of spins or orbitals brings, so the crystal may be unstable against one.", "The hull is built from a list of measured and predicted phases of these elements, in the same method. Most of those were relaxed by a learned potential and then loosely by DFT, which in a few left the potential's cell as it was.", "In our tests the cohesive energies of 22 transition metals missed by 0.4 eV per atom on average, and a compound carries its elements' errors in proportion.", "The states at the Fermi level are averaged over about 0.1 eV.", "Our list of phases has no other structure of this formula, so none was compared.", "Without a U, r²SCAN can turn an insulating sulfide or selenide with moments into a metal, as r²SCAN did GaV₄S₈ in our tests, though most such metals had no gap in HSE06 either.", "r²SCAN can give a metal moments that are too large, or that the real one lacks, and can choose the wrong order."], "caution": "Some of these results are doubtful; see the notes after them.", "structure": {"cell": {"a": 5.228, "c": 10.457}, "sites": [["Cu", "4d", 0, 0.5, 0.25], ["Ni", "2a", 0, 0, 0], ["Ga", "2b", 0, 0, 0.5], ["S", "8i", 0.245, 0.245, 0.1246]], "relaxed_in": "r²SCAN", "before_relaxation": {"source": "a calculated one from the Alexandria database", "space_group": "I-42m", "cell": {"a": 5.235, "c": 10.541}, "sites": [["Cu", "4d", 0, 0.5, 0.25], ["Ni", "2a", 0, 0, 0], ["Ga", "2b", 0, 0, 0.5], ["S", "8i", 0.2407, 0.2407, 0.1243]]}}, "values": {"formation_energy_eV_per_atom": -0.532, "energy_above_hull_meV_per_atom": 27, "cohesive_energy_eV_per_atom": 3.92, "band_gap_eV": 0.0, "states_at_fermi_level_per_eV_per_atom": 0.37, "unenhanced_sommerfeld_coefficient_mJ_per_K2_per_mol_of_atoms": 0.87, "density_g_per_cm3": 4.46, "volume_Å3_per_atom": 17.86, "magnetic_order": "antiferromagnetic", "kind_of_order_is_decided_in_this_method": true, "net_moment_μB_per_formula_unit": 0.0, "dimensions_of_bonding": 3, "is_polar": false, "nearest_neighbours_Å": {"Ni–S": 2.23, "Cu–S": 2.27, "Ga–S": 2.29}, "neighbours": {"Cu": "4 S at 2.27 Å [CuS₄ tetrahedron]", "Ni": "4 S at 2.23 Å [NiS₄ tetrahedron]", "Ga": "4 S at 2.29 Å [GaS₄ tetrahedron]", "S": "1 Ni at 2.23 Å, 2 Cu at 2.27 Å and 1 Ga at 2.29 Å"}, "shortest_distances_of_other_pairs_Å": {"Cu–Cu": 3.7, "Ni–Ga": 3.7, "Cu–Ni": 3.7, "Cu–Ga": 3.7}, "lowest_mixture_of_other_formulas": [{"formula": "Cu2GaS3", "space_group": "Cc", "share_of_atoms": 0.75, "formation_energy_eV_per_atom": -0.585, "structure_is_from": "Alexandria"}, {"formula": "NiS", "space_group": "P6_3/mmc", "share_of_atoms": 0.25, "formation_energy_eV_per_atom": -0.486}], "energy_above_that_mixture_meV_per_atom": 27}, "notes_on_the_results": {"notes": ["Through its 4 S, Cu shares corners with 4 Cu (Cu–S–Cu 109°), 4 Ni and 4 Ga. Through its 4 S, Ni shares corners with 8 Cu and 4 Ga. Through its 4 S, Ga shares corners with 8 Cu and 4 Ni.", "The formation energy is relative to fcc Cu, ferromagnetic fcc Ni, α-Ga and orthorhombic S₈.", "In its magnetic order, a distortion shifts atoms by up to 0.09 Å, which is averaged out in the structure that is given."]}, "run_times": {"relaxation_and_ground_state": ["The learned potential PET-OMat, first guess at the structure, which DFT may not use (8 atoms): 9 s on 4 vCPUs (AMD EPYC).", "r²SCAN single point, 9 runs (8 atoms): from 6 s (75 k-points, spin-polarised) to 40 s (600 k-points, spin-polarised) on 4 vCPUs (AMD EPYC), summing to 2.6 min.", "r²SCAN single point, 10 runs (spin-polarised): from 16 s (16 atoms, 196 k-points, light settings) to 4.0 min (32 atoms, 256 k-points) on 16 vCPUs (AMD EPYC), summing to 14 min.", "r²SCAN relaxation, 7 runs (spin-polarised): from 18 s (8 atoms, 245 k-points, 5 steps) to 5.0 min (32 atoms, 80 k-points, 11 steps) on 16 vCPUs (AMD EPYC), summing to 11 min.", "r²SCAN single point (8 atoms, 147 k-points, spin-polarised, light settings): 23 s on 4 vCPUs (AMD EPYC).", "r²SCAN single point with band energies (32 atoms, 256 k-points, bands at 132 k-points, spin-polarised): 4.7 min on 16 vCPUs (AMD EPYC).", "Together these used 8.1 vCPU-hours."]}}